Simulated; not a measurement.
{"formula": "LuAl2", "space_group": "Fd-3m", "property": "phonon-limited electrical resistivity", "method": {"name": "Harmonic phonons and their coupling to the electrons by linear response in r²SCAN, without spin–orbit coupling, and then the Boltzmann equation, whose result our own script scales to the converged plasma energy", "program": "dft", "known_error": "In our tests it gave 0.35 to 1.6 times the measured resistivities of 37 compounds, and typically 0.85 times."}, "notes": ["The mesh of phonons stands for a supercell 13 Å wide. The electrons' smearing of 0.4 eV, with which the phonons were calculated, can hide a weak charge-density wave. For the sums over the Fermi surface, the phonons and their coupling were interpolated onto a much denser mesh.", "The wire is a square one along an edge of the cubic cell, whose walls scatter every electron diffusely. Wires in other directions may differ: in our two tests on cubic metals, they gave up to 7% more in NiAl, and about twice as much in ReO₃.", "In our tests on 20 superconductors, λ in r²SCAN was typically 1.5 times the value inferred from experiment."], "caution": "Some of these results are doubtful; see the notes after them.", "structure": {"origin_choice": 2, "cell": {"a": 7.703}, "sites": [["Lu", "8a", 0.125, 0.125, 0.125], ["Al", "16d", 0.5, 0.5, 0.5]], "relaxed_in": "r²SCAN", "starting_structure": "a calculated one from the Materials Project"}, "values": {"resistivity_300K_microohm_cm": 21, "resistivity_rise_300K_percent_per_K": 0.38, "resistivity_77K_microohm_cm": 2.7, "resistivity_of_8nm_wire_along_best_of_three_axes_300K_microohm_cm": 38, "current_weighted_mean_free_path_300K_nm": 7.9, "drude_lifetime_300K_fs": 12, "electronic_thermal_conductivity_by_wiedemann_franz_300K_W_per_m_K": 35, "plasma_energy_eV": 4.3, "root_mean_square_fermi_speed_1e6_m_per_s": 0.5, "states_of_both_spins_at_fermi_level_per_eV_per_atom": 0.55, "electron_phonon_coupling_lambda": 0.35, "transport_electron_phonon_coupling": 0.35, "phonon_energy_below_which_half_of_the_transport_coupling_lies_meV": 22, "phonon_energy_below_which_half_of_the_resistivity_at_77K_lies_meV": 13}, "ground_state": {"method": "r²SCAN", "program": "dft", "energy_above_hull_meV_per_atom": 0, "magnetic_order": "none"}, "notes_on_the_results": {"notes": ["In μΩ cm, the resistivity is 1207 times the transport coupling, λ_tr, over the square of the plasma energy in eV, times 0.93 for how fully 300 K excites the phonons, and times 0.99 for the rest: the current favours the states that scatter least, and the bands change within kT of the Fermi level. The rise with temperature and the value at 77 K are by Ziman's formula, which at 77 K lay 10 to 80% above the full Boltzmann equation in our tests.", "The mean free path isn't scaled to the converged plasma energy, and its convergence with the mesh for the Fermi surface wasn't checked. With an eighth of the points on the mesh for the Fermi surface, the resistivity comes out within 1%, and the wire's differs by under 1%. The full mesh's density of states is within 3% of the converged one. The phonons' own mesh wasn't refined. At q = (0.5, 0.5, 0.5) in the reciprocal axes of the cell that is given, where a distortion would double the primitive cell, the phonons are merely interpolated, so an instability there could be missed.", "The remaining notes are on the crystal's structure and ground state.", "Learned potentials relaxed some other structures of this formula and put them higher, and DFT didn't calculate them, so one may still be lower."]}, "run_times": {"this_property": ["r²SCAN single point, 2 runs (6 atoms): 3 s (5×5×5 k-mesh) and 6 s (9×9×9 k-mesh) on 4 vCPUs.", "r²SCAN relaxation (6 atoms, 7×7×7 k-mesh, 2 steps): 6 s on 4 vCPUs (Intel Xeon 6975P-C).", "r²SCAN DFPT electron–phonon coupling with its ground state, Boltzmann resistivity and Eliashberg equations (6 atoms, 432 k-points, 16-point q-mesh, 8,192-point fine k- and q-mesh): 25 min on 16 vCPUs (Intel Xeon).", "Together these used 6.6 vCPU-hours."]}}